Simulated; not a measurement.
{"formula": "La3YAl8", "space_group": "P3m1", "property": "surface energy and work function", "of": {"face": "(1 0 -1 1)", "terminations": ["La, with LaAl at 0.78 Å beneath it as cut", "2 Al, with Al at 0.33 Å, 2 Al at 0.65 Å, La at 1.36 Å and YAl at 2.11 Å beneath it as cut"]}, "method": {"name": "r²SCAN on a slab", "program": "dft", "known_error": "In our r²SCAN tests, work functions were 0.2 eV too low on average and up to 0.7 (37 faces of 16 crystals), and five elements' mean surface energies within 21% of measurement; compounds' are untested."}, "notes": ["The surface stress is rough: in our test on one face of a metal, it went from 0.8 to 1.9 N/m with the mesh and the thickness.", "The cut breaks 26.5 La–Al (3.29 to 3.46 Å), 11.6 Al–Al (2.79 to 2.95 Å), 5.0 Y–Al (3.29 to 3.35 Å), 3.3 La–La (3.52 Å) and 1.7 La–Y (3.54 Å) bonds per nm², for the two new faces together.", "The slab's two sides differ, so its energy and stress are their means, and any pair of numbers is in the order of the terminations.", "The slab is bare and stoichiometric. A learned potential (PET-OMat) chose its cut and starting positions, from which r²SCAN relaxed it, with its middle held. A reconstruction may have been missed, and no other thickness was tried."], "values": {"mean_surface_energy_J_per_m2": 1.21, "work_function_eV": [2.59, 4.16], "mean_tensile_surface_stress_averaged_over_directions_N_per_m": 1.3, "outer_atoms_move_out_from_slab_middle_A": [{"La": -0.07}, {"Al": -0.09}]}, "structure": {"cell": {"a": 5.692, "c": 9.388}, "sites": [["La", "1a", 0, 0, 0], ["La", "1a", 0, 0, 0.3583], ["La", "1b", "1/3", "2/3", 0.4937], ["Y", "1b", "1/3", "2/3", 0.8612], ["Al", "1c", "2/3", "1/3", 0.4328], ["Al", "1c", "2/3", "1/3", 0.9282], ["Al", "3d", 0.4962, 0.5038, 0.1748], ["Al", "3d", 0.8368, 0.1632, 0.6844]], "relaxed_in": "r²SCAN", "starting_structure": "a calculated one from the Alexandria database", "slab": {"atoms": 36, "thickness_A": 13.1, "surface_cell": {"a": 5.69, "b": 10.98, "gamma": 75.0}}}, "ground_state": {"method": "r²SCAN", "program": "dft", "energy_above_hull_meV_per_atom": 31, "magnetic_order": "none"}, "notes_on_the_results": {"notes": ["Another cut of this face gives 1.22 J/m², as the mean of its two sides."]}, "run_times": {"this_property": ["The learned potential PET-OMat, first guess at the structure, which DFT may not use (12 atoms): 8 s on 4 vCPUs (Intel Xeon).", "The learned potential PET-OMat, screening and relaxations of candidate slabs, 3 runs (at most 112 atoms): from 69 s (1 face) to 4.3 min (12 faces) on 16 vCPUs (AMD EPYC), summing to 7.2 min.", "r²SCAN relaxation in a fixed cell, 5 runs (cell with vacuum): from 18 s (24 atoms, 49 k-points, 6 steps) to 5.0 min (72 atoms, 16 k-points, 5 steps) on 16 vCPUs, summing to 10 min.", "r²SCAN single point, 10 runs: from 12 s (24 atoms, 100 k-points, cell with vacuum) to 88 s (72 atoms, 25 k-points, cell with vacuum) on 16 vCPUs, summing to 7.2 min.", "Together these used 6.6 vCPU-hours.", "These runs were for 5 cuts of its faces together."]}}